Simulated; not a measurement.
{"formula": "CuWO4", "space_group": "P-1", "property": "surface energy and band edges", "of": {"face": "(0 0 1)", "termination": "O, with CuO at 0.19 Å beneath it as cut"}, "method": {"name": "r²SCAN on a slab, with HSE06 for the band edges that are marked so", "program": "dft", "known_error": "Magnets with a gap are untested, and on ten faces of other crystals ionisation energies were on average 0.8 eV too low in r²SCAN and 0.4 eV off in HSE06, and up to 1.7 and 1.1 too low."}, "notes": ["The slab was started in the crystal's magnetic order, and no other was tried at the face.", "The band edges are the crystal's own, and leave out the face's states in the gap.", "The moments are sizes, for each element's outermost atoms, however deep those lie. Each is within a sphere whose radius is about 0.4 of its atom's shortest bond, so a change in that bond at the face changes the value by that alone.", "The cut breaks 17.4 Cu–O (1.98 to 2.47 Å) bonds per nm², for the two new faces together.", "The slab's atoms weren't shaken in DFT, so any distortion that orders the orbitals at the face may have been missed. In our tests with a U on six faces whose ions have a choice of orbitals, shaking lowered two surface energies, by 12 and 23%.", "The slab is bare and stoichiometric. A learned potential (PET-OMat) chose its cut and starting positions, from which r²SCAN relaxed it, with its middle held. A reconstruction may have been missed.", "The values leave out spin–orbit coupling.", "The remaining notes are on the crystal's structure and ground state.", "r²SCAN can choose the wrong magnetic order, or give one to a crystal that really has none."], "caution": "The crystal's structure or ground state is in some doubt; see the notes after the results.", "values": {"surface_energy_J_per_m2": 0.44, "ionisation_energy_eV": 6.91, "electron_affinity_eV": 5.64, "ionisation_energy_hse06_eV": 8.12, "electron_affinity_hse06_eV": 4.6, "gap_at_face_eV": 0.99, "empty_surface_states_below_conduction_bottom_eV": 0.27, "tensile_surface_stress_averaged_over_directions_N_per_m": 1.3, "outer_atoms_move_out_from_slab_middle_A": {"O": -0.09}, "moment_within_spheres_of_topmost_atoms_μB": {"Cu": 0.66}, "their_moment_within_spheres_in_the_crystal_μB": {"Cu": 0.68}}, "structure": {"cell": {"a": 4.721, "b": 4.873, "c": 5.872, "alpha": 87.89, "beta": 82.12, "gamma": 87.03}, "sites": [["Cu", "2i", 0.0066, 0.2471, 0.3448], ["W", "2i", 0.4779, 0.2551, 0.8278], ["O", "2i", 0.2348, 0.9038, 0.3806], ["O", "2i", 0.249, 0.4298, 0.6492], ["O", "2i", 0.2836, 0.9482, 0.9104], ["O", "2i", 0.2852, 0.4295, 0.1202]], "relaxed_in": "r²SCAN", "starting_structure": "a measured one from the Crystallography Open Database", "slab": {"atoms": 72, "thickness_A": 17.4, "surface_cell": {"a": 4.87, "b": 9.44, "gamma": 93.0}}}, "ground_state": {"method": "r²SCAN", "program": "dft", "energy_above_hull_meV_per_atom": 4, "magnetic_order": "antiferromagnetic"}, "notes_on_the_results": {"notes": ["The remaining notes are on the crystal's structure and ground state.", "Without a U, the gap in r²SCAN of a compound with moments on an open d shell can be several times too narrow."]}, "run_times": {"this_property": ["The learned potential PET-OMat, first guess at the structure, which DFT may not use (24 atoms): 12 s on 4 vCPUs (AMD EPYC).", "The learned potential PET-OMat, screening and relaxations of candidate slabs, 4 runs: from 98 s (at most 96 atoms, 1 face) to 9.5 min (at most 96 atoms, 12 faces) on 16 vCPUs, summing to 22 min.", "r²SCAN relaxation in a fixed cell, 6 runs (spin-polarised, cell with vacuum): from 4.3 min (48 atoms, 8 k-points, 8 steps) to 58 min (120 atoms, 10 k-points, 5 steps) on 16 vCPUs, summing to 2.1 h.", "r²SCAN single point, 11 runs (spin-polarised): from 22 s (24 atoms, 75 k-points) to 9.1 min (120 atoms, 12 k-points, cell with vacuum) on 16 vCPUs, summing to 32 min.", "r²SCAN single point (144 atoms, 16 k-points, spin-polarised, cell with vacuum): 7.0 min on 32 vCPUs (AMD EPYC).", "r²SCAN single point with band energies, 3 runs (spin-polarised): from 15 s (24 atoms, 32 k-points, bands at 1 k-point) to 20 min (120 atoms, 12 k-points, bands at 22 k-points, cell with vacuum) on 16 vCPUs, summing to 25 min.", "r²SCAN single point with band energies (144 atoms, 16 k-points, bands at 20 k-points, spin-polarised, cell with vacuum): 23 min on 32 vCPUs (Intel Xeon).", "HSE06 single point with band energies (24 atoms, 32 k-points, bands at 2 k-points, spin-polarised): 5.8 min on 16 vCPUs (AMD EPYC).", "HSE06 single point (48 atoms, 6 k-points, spin-polarised, cell with vacuum): 35 min on 16 vCPUs (AMD EPYC).", "HSE06 single point (72 atoms, 8 k-points, spin-polarised, cell with vacuum): 71 min on 32 vCPUs (AMD EPYC).", "HSE06 single point, unfinished (96 atoms, 9 k-points, spin-polarised, cell with vacuum): 5.6 h on 32 vCPUs (Intel Xeon).", "Together these used 298 vCPU-hours.", "These runs were for 3 cuts of its faces together."]}}